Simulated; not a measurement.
{"formula": "SrZn(CN2)2", "space_group": "Cmcm", "property": "Seebeck coefficient against doping and temperature", "of": {"carriers": "holes"}, "method": {"name": "Boltzmann equation at a constant relaxation time, on r²SCAN's bands with spin–orbit coupling", "program": "The DFT code and BoltzTraP2 26.3.1", "known_error": "In our only tests with gaps over 1 eV in r²SCAN, on three oxides and TiCoSb, whose gaps reach 2.2 eV, it fell short of all 14 measured coefficients, typically by a third. Our checks add no k-points between the lines that a note describes, so a value can occasionally be off by several times what they show, above all where many bands cross near an edge, as in a supercell."}, "notes": ["Each mass is that of one parabolic band with as many holes and the same conductivity or Seebeck coefficient.", "The values without an axis are for grains of all orientations side by side.", "While one sign of carrier conducts, the coefficient depends on how the relaxation time changes with energy, and not on its length. The second set of values has scattering in proportion to the density of states, which in doped crystals missed measurements by more, nearly always falling short, and sometimes had the wrong sign.", "Doping only moves the Fermi level in the static crystal's bands, which is crude at 10²¹ per cm³. Phonon drag and polarons are left out, and whether the crystal can be so doped or so heated isn't calculated.", "The remaining notes are on the crystal's structure and ground state.", "The gap in r²SCAN is typically 20 to 30% too narrow, by our tests."], "caution": "Some of these results are doubtful; see the notes after them.", "structure": {"cell": {"a": 3.601, "b": 19.968, "c": 6.367}, "sites": [["Sr", "4c", 0, 0.3783, 0.25], ["Zn", "4c", 0, 0.1199, 0.25], ["C", "4a", 0, 0, 0], ["C", "4c", 0, 0.7289, 0.25], ["N", "4c", 0, 0.6659, 0.25], ["N", "4c", 0, 0.7889, 0.25], ["N", "8f", 0, 0.0613, 0.506]], "relaxed_in": "r²SCAN", "starting_structure": "a calculated one from the Open Quantum Materials Database"}, "values": {"net_doping_per_cm3": [1e+18, 1e+19, 1e+20, 1e+21], "seebeck_coefficient_microvolt_per_K": {"300 K": [604, 407, 215, 70], "600 K": [694, 496, 301, 127], "900 K": [748, 549, 352, 167]}, "seebeck_coefficient_with_scattering_by_density_of_states_microvolt_per_K": {"300 K": [559, 362, 173, 37], "600 K": [643, 445, 250, 82], "900 K": [692, 494, 297, 115]}, "seebeck_coefficient_by_axis_microvolt_per_K": {"a": {"300 K": [626, 429, 239, 110], "600 K": [749, 551, 356, 178], "900 K": [807, 609, 411, 218]}, "b": {"300 K": [602, 404, 212, 68], "600 K": [694, 496, 301, 134], "900 K": [755, 557, 360, 180]}, "c": {"300 K": [603, 405, 213, 64], "600 K": [685, 487, 291, 111], "900 K": [730, 531, 334, 144]}}, "conductivity_over_relaxation_time_1e18_per_ohm_m_s": {"300 K": [0.016, 0.16, 1.6, 14], "600 K": [0.015, 0.15, 1.5, 13], "900 K": [0.013, 0.13, 1.3, 12]}, "conductivity_over_relaxation_time_by_axis_1e18_per_ohm_m_s": {"a": {"300 K": [0.0036, 0.036, 0.37, 4.8], "600 K": [0.0045, 0.045, 0.46, 5.7], "900 K": [0.0054, 0.054, 0.54, 6.1]}, "b": {"300 K": [0.015, 0.15, 1.4, 12], "600 K": [0.013, 0.13, 1.3, 12], "900 K": [0.012, 0.12, 1.2, 11]}, "c": {"300 K": [0.03, 0.3, 3.0, 26], "600 K": [0.027, 0.27, 2.6, 23], "900 K": [0.023, 0.23, 2.3, 20]}}, "fermi_level_below_the_valence_band_top_eV": {"300 K": [-0.12, -0.06, 0.01, 0.14], "600 K": [-0.29, -0.17, -0.05, 0.12], "900 K": [-0.49, -0.31, -0.13, 0.09]}, "conductivity_mass_in_electron_masses": {"300 K": [1.7, 1.7, 1.8, 2.0], "600 K": [1.9, 1.9, 1.9, 2.1], "900 K": [2.1, 2.1, 2.1, 2.3]}, "seebeck_mass_in_electron_masses": {"300 K": [2.4, 2.4, 2.4, 2.4], "600 K": [2.4, 2.4, 2.4, 2.4], "900 K": [2.4, 2.4, 2.4, 2.4]}, "highest_power_factor_over_relaxation_time_1e10_W_per_m_K2_s": {"300 K": 8.4, "600 K": 22, "900 K": 35}, "doping_at_that_power_factor_per_cm3": {"300 K": 3e+20, "600 K": 8e+20, "900 K": 1e+21}, "seebeck_coefficient_at_that_power_factor_microvolt_per_K": {"300 K": 141, "600 K": 142, "900 K": 167}, "gap_of_these_bands_eV": 3.45}, "ground_state": {"method": "r²SCAN", "program": "dft", "energy_above_hull_meV_per_atom": 0, "magnetic_order": "none"}, "notes_on_the_results": {"notes": ["The bands have a gap of 3.45 eV, against a gap of 3.45 eV without spin–orbit coupling.", "Within 0.3 eV of their top, the valence bands have maxima at Γ (one valley) and at Γ (one valley, 0.14 eV lower).", "The sums count the calculated bands' states within 1.2 eV of the band edges, with BoltzTraP2's limit on the Fermi function's argument (fd._FD_XMAX) set to 60. For the second set, our script finds the mean squared velocity at each energy in bins of 0.005 meV, on up to eight randomly shifted k-meshes.", "BoltzTraP2 interpolated the bands from 249 k-points that symmetry leaves distinct, and misses further points near the edges by about 1 meV. The crystal's lattice planes lie up to 10.0 Å apart, so each k-point near a band edge was put on a line of 16 across the zone, at right angles to those planes. As a check, the sums were repeated with lines of half as many, and with a Fourier series that is smoother from one line to the next, each time with other random shifts. That changes the given tables of Seebeck coefficients and conductivities by 2% or less, with a coefficient's size taken as at least 86 μV/K and at most 500.", "The highest power factor is sought among the dopings of 10¹⁷ to 10²¹ per cm³ that give the coefficient the carriers' own sign, and leave the Fermi level within 0.5 eV of the gap. At 900 K it is still rising at one of those limits."]}, "run_times": {"this_property": ["r²SCAN+SOC single point with band energies, 2 runs (16 atoms, 40 k-points): 12 s (bands at 42 k-points) and 21 s (bands at 83 k-points) on 16 vCPUs (AMD EPYC).", "r²SCAN+SOC single point with band energies (16 atoms, 40 k-points, bands at 162 k-points): 40 s on 16 vCPUs (Intel Xeon).", "BoltzTraP2, band interpolation and Boltzmann transport, 3 runs (16 atoms, 9 bands): from 12 s to 14 s (both of those: 249 irreducible k-points) on 4 vCPUs (AMD EPYC), summing to 38 s.", "BoltzTraP2, band interpolation and search for valleys (16 atoms, 9 bands, 93 irreducible k-points): 2 s on 4 vCPUs (AMD EPYC).", "Together these used 22 vCPU-minutes."]}}